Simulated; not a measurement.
{"formula": "TeO3", "space_group": "R-3c", "property": "quasiparticle band gap", "method": {"name": "G₀W₀ from r²SCAN, without phonons or spin–orbit coupling, but for the values that name the coupling", "program": "dft", "known_error": "In our tests on 25 oxides such as SnO₂, CaO and LaAlO₃, G₀W₀ from r²SCAN missed 12 measured band gaps by 0.4 eV on average, either way, and lay 0.3 above 13 edges of absorption."}, "notes": ["For the gap with spin–orbit coupling, each band edge is moved as the coupling moves it in r²SCAN.", "Excitons absorb light below this gap: by some tens of meV in a covalent semiconductor, by up to several tenths of an eV in an oxide, and by 1 to 4 eV where molecular ions or separate groups, such as NO₂⁻ or VO₄³⁻, hold them.", "The DFT code gives the quasiparticle levels, and our own scripts extrapolate them in plane waves and k-points and interpolate them onto a denser mesh of k-points.", "Coordinates of k are in the reciprocal axes of the conventional cell."], "caution": "Some of these results are doubtful; see the notes after them.", "structure": {"cell": {"a": 4.945, "c": 13.079}, "sites": [["Te", "6b", 0, 0, 0], ["O", "18e", 0.3644, 0, 0.25]], "relaxed_in": "r²SCAN", "starting_structure": "a measured one from the Crystallography Open Database"}, "values": {"band_gap_eV": 3.36, "gap_type": "indirect, but nearly direct", "valence_top_at": "near k = (0.11, 0, 0.22)", "conduction_bottom_at": "Γ", "least_direct_gap_eV": 3.39, "least_direct_gap_at": "Γ", "numerical_error_eV": 0.06, "quasiparticle_weight_at_valence_top": 0.75, "quasiparticle_weight_at_conduction_bottom": 0.8, "gap_between_the_same_states_in_r²SCAN_eV": 1.96, "gap_between_the_same_states_with_bare_exchange_eV": 10.4, "band_gap_with_spin_orbit_eV": 3.37, "least_direct_gap_with_spin_orbit_eV": 3.39}, "measured": ["Measured: band gap 3.25 eV (VF3-type rhombohedral (phase I, beta-TeO3), powder).", "Measured: optical gap 3.1 eV (at an unstated temperature, by diffuse reflectance)."], "ground_state": {"method": "r²SCAN", "program": "dft", "energy_above_hull_meV_per_atom": 0, "band_gap_eV": 1.96, "band_gap_with_spin_orbit_eV": 1.96, "magnetic_order": "none"}, "notes_on_the_results": {"notes": ["At their nearest, the two edges' k-points lie 0.19 Å⁻¹ apart.", "Other k-points, in another valley or along a flat band, lie so near an edge in energy that whether the gap is direct is too close to tell.", "On 64 k-points, with the screening and the empty bands cut off at 100 eV, G₀W₀'s gap is an unconverged 3.29 eV. Extrapolating the mesh, from 27 and 64 points, changes that by −0.01 eV. Extrapolating the basis, by runs with harder PAW files and cutoffs of up to 400 eV on a coarser mesh, and by a remainder that is fitted to higher cutoffs in small cells, changes it by +0.08 eV. An edge lies between the mesh's points, where the correction is interpolated. The numerical error is about ±0.06 eV, mostly from the basis.", "Spin–orbit coupling changes r²SCAN's gap by under 0.02 eV."]}, "run_times": {"this_property": ["G₀W₀@r²SCAN quasiparticle energies with their ground state, 5 runs (8 atoms): from 8 s (2×2×2 k-mesh, 244 bands, 100 eV screening cutoff) to 3.2 min (2×2×2 k-mesh, 913 bands, 260 eV screening cutoff) on 4 vCPUs, summing to 7.3 min.", "G₀W₀@r²SCAN quasiparticle energies with their ground state (8 atoms, 2×2×2 k-mesh, 1,711 bands, 400 eV screening cutoff): 2.1 min on 16 vCPUs (AMD EPYC).", "r²SCAN single point with band energies, 2 runs (8 atoms, 100 k-points): 1 s (bands at 2 k-points) and 3 s (bands at 14 k-points) on 4 vCPUs (AMD EPYC).", "r²SCAN+SOC single point with band energies (8 atoms, 100 k-points, with a search for the band edges): 28 s on 16 vCPUs (AMD EPYC).", "Together these used 71 vCPU-minutes."]}}